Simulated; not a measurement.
{"formula": "Li2MnSnBr6", "space_group": "R3", "property": "electric field gradients and quadrupole couplings", "method": {"name": "r²SCAN+U+rVV10 (U = 1.7 eV on Mn)", "program": "dft", "known_error": "In our tests on 74 crystals, none a known magnet or with a U, 83 quadrupole couplings lay typically 10% from the measured ones, but small ones can be far off, and in four salts with nearly degenerate d orbitals Fe's Mössbauer splittings were mostly 1.6 to 3 times too large."}, "notes": ["The gradients are for atoms at rest. Vzz is the tensor's principal value of largest size. A coupling is the size of eQVzz/h, for the isotope's tabulated quadrupole moment Q (Stone, IAEA, INDC(NDS)-0833, 2021). A site's number counts its element's sites in the structure's order.", "Spin–orbit coupling is left out, which can move the gradients at and beside Sn. In our tests it moved some heavy elements' by next to nothing, and Bi's in Bi₂Se₃ by over half.", "The gradients are those of the magnetic state, whose order, uneven filling of the orbitals or slight distortion can give a site a gradient or an asymmetry that the structure's symmetry forbids. Where it makes a site's atoms differ, the largest is given. An NQR line leaves out the hyperfine field of that order, which would split it.", "The remaining notes are on the crystal's structure and ground state.", "In our tests on five chlorides and bromides, the gap in r²SCAN with a U was up to 1.5 eV too narrow.", "With spin–orbit coupling a gap in r²SCAN+U+rVV10 is usually too narrow, so it needn't be nearer the real one than the gap without.", "r²SCAN+U+rVV10 can choose the wrong magnetic order, or give one to a crystal that really has none."], "structure": {"cell": {"a": 6.914, "c": 19.048}, "sites": [["Li", "3a", 0, 0, 0], ["Li", "3a", 0, 0, 0.4943], ["Mn", "3a", 0, 0, 0.6858], ["Sn", "3a", 0, 0, 0.191], ["Br", "9b", 0.0019, 0.3382, 0.7548], ["Br", "9b", 0.0139, 0.631, 0.2611]], "relaxed_in": "r²SCAN+U+rVV10 (U = 1.7 eV on Mn)", "starting_structure": "a calculated one from the Alexandria database"}, "values": {"sites": {"Li1": {"Vzz_1e21_V_per_m2": 0.018, "asymmetry": 0.0, "isotope": "7Li", "quadrupole_coupling_size_MHz": 0.017, "highest_NQR_line_MHz": 0.009}, "Li2": {"Vzz_1e21_V_per_m2": 0.0}, "Mn": {"Vzz_1e21_V_per_m2": 0.197, "asymmetry": 0.0, "isotope": "55Mn", "quadrupole_coupling_size_MHz": 1.57, "highest_NQR_line_MHz": 0.472}, "Sn": {"Vzz_1e21_V_per_m2": 1.12, "asymmetry": 0.03}, "Br1": {"Vzz_1e21_V_per_m2": 15.4, "asymmetry": 0.63, "Vzz_axis": "at 19° to its shortest bond (to Mn)", "isotope": "79Br", "quadrupole_coupling_size_MHz": 115, "highest_NQR_line_MHz": 61.3}, "Br2": {"Vzz_1e21_V_per_m2": 13.6, "asymmetry": 0.56, "Vzz_axis": "at 70° to its shortest bond (to Li)", "isotope": "79Br", "quadrupole_coupling_size_MHz": 101, "highest_NQR_line_MHz": 53.2}}}, "ground_state": {"method": "r²SCAN+U+rVV10", "program": "dft", "energy_above_hull_meV_per_atom": 40, "magnetic_order": "antiferromagnetic"}, "notes_on_the_results": {"notes": ["By Löwdin's projections, Br1's p orbital along the axis of Vzz holds 1.77 electrons, and the two across it 1.90 each on average; Br2's p orbital along the axis of Vzz holds 1.75 electrons, and the two across it 1.90 each on average. These counts move charge from anions to cations, so they compare only between sites with like neighbours, and to about 0.03 electron. In our tests an imbalance of under 0.2 electron followed the gradient poorly.", "At Li2, Vzz is under 0.005 in size, and is counted as zero."]}, "run_times": {"this_property": ["r²SCAN+U+rVV10 single point with electric field gradients (20 atoms, 100 k-points, spin-polarised): 91 s on 16 vCPUs (Intel Xeon).", "r²SCAN+U+rVV10 single point (20 atoms, 100 k-points, spin-polarised): 40 s on 16 vCPUs (AMD EPYC).", "Together these used 35 vCPU-minutes."]}}